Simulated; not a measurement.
{"formula": "Ba2CoWO6", "space_group": "Fm-3m", "property": "relaxed structure and ground state", "method": {"name": "r²SCAN+U (U = 2.3 eV on Co and 3 eV on W)", "program": "dft", "spin_orbit_shift_from": {"band gap": "r²SCAN+U+SOC"}, "in_general": "The crystal is relaxed with density functional theory in a plane-wave PAW code, using r²SCAN+U, with spin. That is r²SCAN, a meta-GGA functional, with Dudarev's U of 1.4 eV on Ti, 1 eV on V, 1 eV on Cr, 1.7 eV on Mn, 2.5 eV on Fe, 2.3 eV on Co, 2.4 eV on Ni, 2.7 eV on Mo and 3 eV on W. DFT starts from a learned potential's guess (PET-MAD or PET-OMat) where that lies near the starting structure, and from the starting structure too where the guess goes far. A few collinear magnetic orders are tried wherever a moment survives, and the relaxation keeps the starting symmetry unless such an order, or an order of the orbitals, lowers it. All this is at 0 K, for perfectly ordered crystals, without zero-point energy, spin–orbit coupling or long-range dispersion forces. Each U acts on the metal's d orbitals, made orthogonal to its neighbours' orbitals. Shinagawa et al. fitted the values to oxides' enthalpies and cathodes' voltages (2026, arXiv:2611.35542), and we refitted V's and Fe's to measured enthalpies, since theirs act on other orbitals and are too strong on these. With a U the d electrons can settle in several states, so the DFT code searches for the lowest within the cell. Where its orbitals have less symmetry than the crystal, the atoms are free to follow. Bonding puts some charge into orbitals that are formally empty, most often under 0.4 of an electron for each orbital and spin, but up to about 0.75 in those that point at the anions around trivalent or tetravalent Mn or Ni. So a d shell's printed occupations add up to more than its ion's count, by about 0.3 for a divalent ion in an oxide, 1 for a trivalent one, 2 for a tetravalent one, and 2 to 4.5 where it is formally empty.", "caveats": ["The formation energy isn't corrected for the coupling, since this method fits the reference for elemental W to measurements.", "The reference energies of O₂, F₂, Cl₂ and each metal with a U, and most values of U, were fitted to measured formation enthalpies, which may have included this crystal's."]}, "notes": ["The formation energy isn't corrected for the coupling, since this method fits the reference for elemental W to measurements."], "values": {"volume_Å3_per_atom": 13.41, "density_g_per_cm3": 7.59, "formation_energy_eV_per_atom": -2.63, "band_gap_eV": 2.71, "least_direct_gap_eV": 2.93, "band_gap_with_spin_orbit_eV": 2.71, "magnetic_order": "antiferromagnetic", "net_spin_moment_μB_per_formula_unit": 0.0, "largest_atomic_spin_moment_μB": 2.65}, "structure": {"cell": {"a": 8.125}, "sites": [["Ba", "8c", 0.25, 0.25, 0.25], ["Co", "4a", 0, 0, 0], ["W", "4b", 0.5, 0.5, 0.5], ["O", "24e", 0.2627, 0, 0]], "relaxed_in": "r²SCAN+U (U = 2.3 eV on Co and 3 eV on W)", "starting_structure": "a measured one from the Crystallography Open Database", "before_relaxation": {"space_group": "Fm-3m", "cell": {"a": 8.108}, "sites": [["Ba", "8c", 0.25, 0.25, 0.25], ["Co", "4a", 0, 0, 0], ["W", "4b", 0.5, 0.5, 0.5], ["O", "24e", 0.2625, 0, 0]]}}, "measured": ["Measured at an unlisted temperature: a = 8.108 Å (Martínez-Lope et al., European Journal of Inorganic Chemistry, page 2463, 2002; COD 4031514). The relaxed volume is 0.6% larger. In the measured cell, the relaxed fractional coordinates put every atom within 0.01 Å of its measured place."], "notes_on_the_results": {"notes": ["Relaxed Ba₂CoWO₆: space group Fm-3m, 10 atoms in the primitive cell, 13.41 Å³ per atom, 7.59 g/cm³", "Neighbours: Ba has 12 O at 2.87 Å [BaO₁₂ cuboctahedron]. Co has 6 O at 2.13 Å [CoO₆ octahedron]. W has 6 O at 1.93 Å [WO₆ octahedron]. O has 1 W at 1.93 Å, 1 Co at 2.13 Å (W–O–Co 180°) and 4 Ba at 2.87 Å. The shortest Ba–Co distance is 3.52 Å and Ba–W 3.52 Å.", "Formation energy: −2.630 eV per atom, from bcc Ba (space group Im-3m), Co's fitted energy, W's fitted energy and O₂'s fitted energy.", "Magnetism: antiferromagnetic, with no net moment. Spins are opposed in half of the Co–Co pairs at 5.75 Å and in all at 8.13 Å. The spins form alternating (111) layers, 4.7 Å apart. The moments within atomic spheres, whose radii are about 0.4 of each atom's shortest bond and so grow with it, are Co ±2.65 μB.", "This is the lowest state found from four collinear starts. On the structure relaxed from parallel spins, rougher runs with fewer k-points give the states these energies in meV per Co, by the share of Co–Co pairs that are opposed: this order (half at 5.75 Å), −7.2; parallel, 0; 2/3 at 5.75 Å, +0.4; no moments, +2440. With each relaxed and with the full k-points, this state lies 7.3 meV per Co below parallel spins. In the list, the state at +2440 is a metal.", "Occupations of the d shells' natural orbitals, out of 1 for each spin, with U = 2.3 eV on Co and 3 eV on W: Co, majority 1.00 × 3, 0.99 × 2 and minority 0.99 × 2, 0.11 × 2, 0.05; W, 0.39 × 2, 0.36 × 2, 0.35 in both spins.", "These electrons may settle in several states, and this is the lowest that a search found in this cell. Their orbitals have less symmetry than the starting structure, and the atoms were free to follow. A run that starts from free atoms' orbitals, with high parallel spins, ends instead in a metal. Before any relaxation, that lies 97 meV per atom above the lowest state that a search of the orbitals finds.", "Band gap (r²SCAN+U): 2.71 eV, indirect. The least direct gap is 2.93 eV. That is in the zone of the magnetic cell, which is twice as large as the crystal's primitive cell and folds its bands.", "Band gap in r²SCAN+U, with spin–orbit coupling: 2.71 eV, against 2.71 eV without it.", "Spin moments in μB with the coupling (and without it, on the same k-mesh), started from the ground state's own along c: Co 2.65 (2.65). Orbital moments aren't counted."]}, "run_times": {"this_calculation": ["r²SCAN+U single point, 13 runs: from 3 s (10 atoms, 50 k-points, light settings) to 34 s (20 atoms, 32 k-points, spin-polarised, light settings) on 4 vCPUs (AMD EPYC), summing to 3.7 min.", "r²SCAN+U search for the lowest filling of the orbitals, 2 runs (spin-polarised, light settings): 17 s (20 atoms, 15 k-points) and 25 s (10 atoms, 16 k-points) on 4 vCPUs (AMD EPYC).", "r²SCAN+U relaxation, 2 runs (10 atoms, 4×4×4 k-mesh, spin-polarised, 6 steps): 63 to 67 s each on 4 vCPUs (AMD EPYC).", "r²SCAN+U relaxation, 3 runs (spin-polarised): from 18 s (10 atoms, 400 k-points, 2 steps) to 2.0 min (20 atoms, 200 k-points, 3 steps) on 16 vCPUs (AMD EPYC), summing to 2.7 min.", "r²SCAN+U single point with band energies, 3 runs (20 atoms, 200 k-points, spin-polarised): from 41 s (bands at 49 k-points) to 65 s (bands at 15 k-points) on 16 vCPUs, summing to 2.5 min.", "r²SCAN+U+SOC single point with band energies (20 atoms, 24 k-points, bands at 11 k-points): 87 s on 16 vCPUs (AMD EPYC).", "Together these used 2.2 vCPU-hours."]}}